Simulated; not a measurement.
{"formula": "SrPd2", "space_group": "Fd-3m", "property": "orbital make-up of the electronic states", "method": {"name": "r²SCAN, with Löwdin's projections of the states", "program": "our DFT code", "known_error": "In our tests on 61 crystals, our DFT code and VASP agreed within 0.05 eV on a centre and 1 point on a share nine times in ten, but another choice of orbitals often changes a share by 10 to 60% of itself, and typically moves a centre by 0.1 eV, or by 0.3 for an early metal's d and 0.7 for a metal's p."}, "notes": ["Our DFT code projects the states on free atoms' orbitals, made orthogonal by Löwdin's method, and our own script averages over energy, so counts and shares are approximate.", "A shell's centre is the mean energy of the middle 80% of its filled states, over all its element's atoms, and its marks are the means around their 10% and 90% points. Its count includes its share of the bonds, so a formally empty shell has one too.", "Energies are from the Fermi level, and states are counted down to −12 eV. A shell may have gaps between its marks, so its centre is a mean and needn't be a level. Weight in a distant band can pull a mark far out, and the centre too.", "Densities of states are of both spins, and are converged to about 5%, except beside narrow peaks and in dips. Those at the Fermi level are averaged over about 0.1 eV, so beside a steep edge they take in its tail.", "The empty d shell of Sr is projected on for the shares, and not for the counts.", "The d shell of Sr is wide enough to take in part of the neighbours' states, so its weight at the Fermi level can be too high."], "caution": "Some of these results are doubtful; see the notes after them.", "values": {"filled_shells": {"Pd 4d": {"electrons_per_atom": 9.5, "centre_eV": -2.72, "lower_mark_eV": -4.1, "upper_mark_eV": -1.3}}, "states_at_the_fermi_level_per_eV_per_atom": 0.32, "mean_states_per_eV_per_atom_in_ranges_from_the_fermi_level": {"−1.5 to 0 eV": 0.64, "−0.3 to 0 eV": 0.28, "0 to 0.3 eV": 0.5, "0 to 1.5 eV": 0.4}, "shares_at_the_fermi_level_percent": {"Pd 4d": 40, "Sr 4d": 19, "the rest": 41}, "states_at_the_fermi_level_per_eV_per_atom_of_its_element": {"Sr 4d": 0.18, "Pd 4d": 0.2}}, "structure": {"origin_choice": 2, "cell": {"a": 7.857}, "sites": [["Sr", "8a", 0.125, 0.125, 0.125], ["Pd", "16d", 0.5, 0.5, 0.5]], "relaxed_in": "r²SCAN", "starting_structure": "a measured one from the Crystallography Open Database"}, "ground_state": {"method": "r²SCAN", "program": "our DFT code", "energy_above_hull_meV_per_atom": 0, "magnetic_order": "none"}, "notes_on_the_results": {"notes": ["Within 1.5 eV of the Fermi level the density of states, per eV and atom and averaged over about 0.1 eV, is highest (1.43) at −1.40 eV. Within 1.5 eV of the Fermi level it is lowest (0.23) at +0.80 eV.", "The rest of the states lies in shells that aren't named, such as most elements' outer s, or in no orbital, as between the atoms. At the Fermi level it is so large that the named shells are a poor description. Most metals' empty p shells aren't projected on, so their neighbours' counts and shares take in part of that weight."]}, "run_times": {"this_property": ["Our DFT code, r²SCAN single point with density of states, 2 runs (6 atoms, 8×8×8 k-mesh, 15×15×15 k-mesh for the density of states): 11 to 25 s each on 4 vCPUs (AMD EPYC).", "Of these, the runs added for the analysis of the shells used 1.7 vCPU-minutes.", "Of these, the runs added for the analysis of the Fermi level used 44 vCPU-seconds."]}}